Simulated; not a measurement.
{"formula": "LuNi2Al3", "space_group": "P6/mmm", "property": "optical response and colour of a metal", "method": {"name": "r²SCAN", "program": "dft", "known_error": "In our tests on 21 metals, its reflectance near 633 nm missed the measured one by 4 percentage points in the median, but by 19 to 28 in copper, TiN and AuAl₂, and in an earlier test by 38 in VN."}, "notes": ["The spectrum is that of independent particles, without local fields or spin–orbit coupling. The free electrons' damping isn't calculated, but taken as 0.1 eV. The transitions between bands are smeared by 0.1 eV, and their lifetimes, which would smooth peaks and dips, are left out.", "A reflectance is a flat surface's at normal incidence, and the colour is that of its mirror reflection in daylight. They and ε are means over polarisations. The film is free-standing and has that mean ε, and the sunlight is AM1.5G. The sphere is far smaller than the wavelength, and a value for a range is a mean over photon energy. The dip is the lowest clear local minimum from 390 to 750 nm, and its place is only rough.", "The lowest plasmon is taken as the first energy at which ε₁ rises through zero with an ε₂ under 2, or under 5 if that zero is sharp. The strongest peak of energy loss can lie far higher. Over 8 eV ε₁ often grazes zero, so the plasmon can be many eV wide, and another zero could have counted. Its energy hasn't been tested against measurement."], "caution": "The crystal's structure or ground state is in some doubt; see the notes after the results.", "values": {"unscreened_plasma_energy_of_free_electrons_eV": 4.27, "least_unscreened_plasma_energy_over_polarisations_eV": 3.87, "polarisation_of_plasmon_and_onset": "along c", "lowest_plasmon_eV": 16.06, "interband_onset_eV": null, "reflectance_percent": {"450 nm": 41, "550 nm": 47, "633 nm": 46, "650 nm": 48}, "permittivity_at_633_nm": {"ε1": -0.82, "ε2": 11}, "dip_in_reflectance": {"wavelength_nm": 440, "reflectance_percent": 41}, "interband_ε2": {"0.5 eV": 88, "0.75 eV": 56, "1 eV": 36, "1.25 eV": 22, "1.5 eV": 13, "2 eV": 11, "3 eV": 12, "5 eV": 8.5}, "plasmonic_quality_−ε1/ε2_at_633_nm": 0.07, "colour_CIELAB": {"L*": 74, "a*": -5, "b*": 4, "C*": 6}, "sunlight_absorbed_by_an_opaque_piece_percent": 39, "daylight_through_a_10_nm_film_percent": 32, "width_of_hyperbolic_range_eV": 0.0, "absorption_of_a_small_sphere_in_water_um2_per_um3": {"400 to 700 nm": 20, "700 to 1350 nm": 6.3}, "mean_interband_ε2_from_800_to_2500_nm": 39}, "structure": {"cell": {"a": 8.862, "c": 4.031}, "sites": [["Lu", "1a", 0, 0, 0], ["Lu", "2d", "1/3", "2/3", 0.5], ["Ni", "6l", 0.1808, 0.3616, 0], ["Al", "3f", 0.5, 0, 0], ["Al", "6k", 0.2985, 0, 0.5]], "relaxed_in": "r²SCAN", "starting_structure": "a calculated one from the Materials Project"}, "ground_state": {"method": "r²SCAN", "program": "dft", "energy_above_hull_meV_per_atom": 2, "magnetic_order": "none"}, "notes_on_the_results": {"notes": ["The free electrons' plasma energy is 4.27 eV (3.9 across c and 5.0 along c). The plasmon is given for light polarised along c, where the crystal conducts best. That polarisation's ε₁ first rises through zero at 2.02 eV, but with an ε₂ of 9.3 that is too damped to count as a plasmon. The lowest zero that is sharp, or has little loss, is the plasmon at 16.06 eV.", "Up to 8 eV, the mean ε₂ of the transitions between bands has local peaks of 15 at 2.3 eV and 14 at 3.4 eV. For light polarised along c, the ε₂ of the transitions between bands is already over 1 at 0.3 eV, the lowest energy that is looked at, so no onset is given. A clear window, in which it stays under 1 just above the plasmon, is looked for only where the plasmon lies under 5 eV.", "Between 0.5 and 5 eV, a small sphere of it in water absorbs with its most prominent peak at 1.90 eV, where its cross-section for each volume is 19 μm² per μm³ and ε is −4.3 + 9.3i for the polarisation that absorbs most. By 5 eV that cross-section has risen further, to 61. The sphere's plasmon needs ε₁ near −3.5 and a small ε₂.", "From 2.25 eV to 2.45 eV, ε₁ is negative for one polarisation and positive for another. But to count as hyperbolic it has to be larger in size than ε₂ in both, and no such range is 0.05 eV wide. Within that stretch it comes nearest at 2.37 eV, where ε is −1.0 + 15i across c and 0.92 + 15i along c.", "The remaining notes are on the crystal's structure and ground state.", "Learned potentials relaxed some other structures of this formula and put them higher, and DFT didn't calculate them, so one may still be lower."]}, "run_times": {"this_property": ["r²SCAN single point with independent-particle optics (18 atoms, 275 k-points, 128 empty bands): 45 min on 4 vCPUs (AMD EPYC)."]}}